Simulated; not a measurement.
{"series": "HfO2 with 2n Sc on cation sites and n Mo on cation sites, in a cell of 32 formula units, stress-free", "what_changes": "the number n", "about": "These values are gathered from the members' own records, and the series may have further members that aren't given here. A pair of members is compared in the methods that have both. The methods disagree on it if two put it in opposite orders, each by more than any stated margin, and it's otherwise too close to tell if one is within that margin. Signs are counted likewise. A percentage is null where the mean size is within the margin. Agreement between methods doesn't show that they're right.", "quantities": [{"quantity": "the monoclinic (P2₁/c) phase's energy over the polar phase's, in meV per formula unit", "methods_and_checks": ["DFT, from structures that the learned potential PET-MAD proposed. Each semilocal functional has its own relaxations, and any other method is a single point on those of r²SCAN+rVV10. The nearest checks against measurements follow, for r²SCAN+rVV10. The tetragonal phase's energy over the monoclinic's at 0 K, against the heats of that change in hot HfO2 and ZrO2: 28% too high on 2 values (mark 30%); the change is 98% off. This missed our marks. Whether the dopants with which one lab found a high remanent polarisation (Y, La, Sr, Ba, Nd, Sm and Er) favour polar over monoclinic HfO2, at 6.25%, more than those with a low one (Al, Ga, In, Mg, Co and Ni): 42 of 42 pairs go the right way. This met our marks. The order within either group wasn't tested. Which way HfO2's phases move with more Y, Sr, Ba, Mg or Ce, against experiment: 5 of 6 go the right way. This met our marks. The wrong one is Mg's."], "members": [{"member": "n = 0 (Hf32O64)", "r²SCAN+rVV10": -44.2, "r²SCAN": -61.7, "PBEsol": -60.8, "LDA": -49.6, "HSE06": -69.3, "RPA@r²SCAN": -45.1}, {"member": "n = 1 (Hf29Sc2MoO64)", "r²SCAN+rVV10": -43.0, "r²SCAN": -59.7, "PBEsol": -59.5, "LDA": -48.8, "HSE06": -66.8}, {"member": "n = 2 (Hf26Sc4Mo2O64)", "r²SCAN+rVV10": -48.0, "r²SCAN": -61.5, "PBEsol": -64.0, "LDA": -56.9, "HSE06": -66.5}], "agreement": {"margin": 2.0, "all methods": {"on_each_member's_sign": {"agree": 3, "disagree": 0}, "on_each_pair's_order": {"agree": 0, "disagree": 1, "too_close_to_tell": 2}}, "r²SCAN against r²SCAN+rVV10": {"on_each_member's_sign": {"agree": 3, "disagree": 0}, "on_each_pair's_order": {"agree": 0, "disagree": 0, "too_close_to_tell": 3}, "mean_difference": -15.9, "mean_absolute_difference_as_percent_of_the_mean_size": 35.3, "mean_absolute_difference_in_changes_between_members_as_percent_of_their_mean_size": 80.0}, "PBEsol against r²SCAN+rVV10": {"on_each_member's_sign": {"agree": 3, "disagree": 0}, "on_each_pair's_order": {"agree": 2, "disagree": 0, "too_close_to_tell": 1}, "mean_difference": -16.4, "mean_absolute_difference_as_percent_of_the_mean_size": 36.3, "mean_absolute_difference_in_changes_between_members_as_percent_of_their_mean_size": 12.0}, "LDA against r²SCAN+rVV10": {"on_each_member's_sign": {"agree": 3, "disagree": 0}, "on_each_pair's_order": {"agree": 2, "disagree": 0, "too_close_to_tell": 1}, "mean_difference": -6.7, "mean_absolute_difference_as_percent_of_the_mean_size": 14.9, "mean_absolute_difference_in_changes_between_members_as_percent_of_their_mean_size": 70.0}, "HSE06 against r²SCAN+rVV10": {"on_each_member's_sign": {"agree": 3, "disagree": 0}, "on_each_pair's_order": {"agree": 0, "disagree": 1, "too_close_to_tell": 2}, "mean_difference": -22.5, "mean_absolute_difference_as_percent_of_the_mean_size": 49.9, "mean_absolute_difference_in_changes_between_members_as_percent_of_their_mean_size": 132.0}}}, {"quantity": "the tetragonal (P4₂/nmc) phase's energy over the polar phase's, in meV per formula unit", "methods_and_checks": ["DFT, from structures that the learned potential PET-MAD proposed. Each semilocal functional has its own relaxations, and any other method is a single point on those of r²SCAN+rVV10. The nearest checks against measurements follow, for r²SCAN+rVV10. The tetragonal phase's energy over the monoclinic's at 0 K, against the heats of that change in hot HfO2 and ZrO2: 28% too high on 2 values (mark 30%); the change is 98% off. This missed our marks. Whether the dopants with which one lab found a high remanent polarisation (Y, La, Sr, Ba, Nd, Sm and Er) favour polar over monoclinic HfO2, at 6.25%, more than those with a low one (Al, Ga, In, Mg, Co and Ni): 42 of 42 pairs go the right way. This met our marks. The order within either group wasn't tested. Which way HfO2's phases move with more Y, Sr, Ba, Mg or Ce, against experiment: 5 of 6 go the right way. This met our marks. The wrong one is Mg's."], "members": [{"member": "n = 0 (Hf32O64)", "r²SCAN+rVV10": 81.3, "r²SCAN": 82.7, "PBEsol": 75.3, "HSE06": 77.2, "RPA@r²SCAN": 74.4}, {"member": "n = 1 (Hf29Sc2MoO64)", "note": "Its own record lists a doubt. Of the Hf and Zr that could have eight bonds in the tetragonal cell, fewer keep them in r²SCAN (69%) than in r²SCAN+rVV10 (100%). So that cell has distorted there, and part of the difference between the functionals is one of structure.", "r²SCAN+rVV10": 59.8, "PBEsol": 56.4, "LDA": 52.6, "HSE06": 51.9}, {"member": "n = 2 (Hf26Sc4Mo2O64)", "note": "Its own record lists a doubt. The cell that is listed as tetragonal is so only on average. It has distorted with the cell's own period, and only 42% of the Hf and Zr that could have eight bonds keep them. An undistorted tetragonal phase would lie higher.", "r²SCAN+rVV10": 26.9, "r²SCAN": 27.3, "PBEsol": 23.7, "LDA": 21.9, "HSE06": 15.8}]}, {"quantity": "the polar phase's gap, in eV", "methods_and_checks": ["DFT, from structures that the learned potential PET-MAD proposed. Each semilocal functional has its own relaxations, and any other method is a single point on those of r²SCAN+rVV10. The gap counts a defect's level. The nearest checks against measurements follow. The HSE06 gap, against a film of Hf0.5Zr0.5O2: 6% too high on 1 value (mark 10%). This met our marks."], "members": [{"member": "n = 0 (Hf32O64)", "r²SCAN+rVV10": 4.98, "r²SCAN": 4.98, "PBEsol": 4.38, "LDA": 4.37, "HSE06": 6.14, "G₀W₀@r²SCAN": 6.47}, {"member": "n = 1 (Hf29Sc2MoO64)", "r²SCAN+rVV10": 2.13, "r²SCAN": 2.16, "PBEsol": 1.87, "LDA": 1.84, "HSE06": 3.13}, {"member": "n = 2 (Hf26Sc4Mo2O64)", "r²SCAN+rVV10": 1.99, "r²SCAN": 2.03, "PBEsol": 1.73, "LDA": 1.69, "HSE06": 2.95}], "agreement": {"margin": 0.03, "all methods": {"on_each_member's_sign": {"agree": 3, "disagree": 0}, "on_each_pair's_order": {"agree": 3, "disagree": 0}}, "r²SCAN against r²SCAN+rVV10": {"on_each_member's_sign": {"agree": 3, "disagree": 0}, "on_each_pair's_order": {"agree": 3, "disagree": 0}, "mean_difference": 0.0233, "mean_absolute_difference_as_percent_of_the_mean_size": 0.8, "mean_absolute_difference_in_changes_between_members_as_percent_of_their_mean_size": 1.3}, "PBEsol against r²SCAN+rVV10": {"on_each_member's_sign": {"agree": 3, "disagree": 0}, "on_each_pair's_order": {"agree": 3, "disagree": 0}, "mean_difference": -0.373, "mean_absolute_difference_as_percent_of_the_mean_size": 12.3, "mean_absolute_difference_in_changes_between_members_as_percent_of_their_mean_size": 11.4}, "LDA against r²SCAN+rVV10": {"on_each_member's_sign": {"agree": 3, "disagree": 0}, "on_each_pair's_order": {"agree": 3, "disagree": 0}, "mean_difference": -0.4, "mean_absolute_difference_as_percent_of_the_mean_size": 13.2, "mean_absolute_difference_in_changes_between_members_as_percent_of_their_mean_size": 10.7}, "HSE06 against r²SCAN+rVV10": {"on_each_member's_sign": {"agree": 3, "disagree": 0}, "on_each_pair's_order": {"agree": 3, "disagree": 0}, "mean_difference": 1.04, "mean_absolute_difference_as_percent_of_the_mean_size": 34.3, "mean_absolute_difference_in_changes_between_members_as_percent_of_their_mean_size": 6.7}}}, {"quantity": "the barrier to uniform reversal by the tetragonal structure, in meV per formula unit", "methods_and_checks": ["DFT, from structures that the learned potential PET-MAD proposed. Each semilocal functional has its own relaxations, and any other method is a single point on those of r²SCAN+rVV10. A barrier is its top over the starting state, so it leaves out the larger climb from any lower structure on the way. Barriers have no measured values. The nearest checks against measurements follow, for r²SCAN+rVV10. The steepest slope of a uniform reversal's energy against its polarisation, on the route where it's least, against the coercive fields along c of (111) HfO2 films with Ce, Y or Zr: 7.7 times as large on 5 values (mark 50%). This missed our marks. Films switch by nuclei and moving walls."], "members": [{"member": "n = 0 (Hf32O64)", "r²SCAN+rVV10": 85.6, "r²SCAN": 84.6, "PBEsol": 79.8, "LDA": 78.9, "HSE06": 80.2, "RPA@r²SCAN": 83.9}, {"member": "n = 1 (Hf29Sc2MoO64)", "r²SCAN+rVV10": 68.1, "r²SCAN": 66.9, "PBEsol": 64.1, "LDA": 66.2, "HSE06": 58.6}, {"member": "n = 2 (Hf26Sc4Mo2O64)", "r²SCAN+rVV10": 53.0, "r²SCAN": 48.4, "PBEsol": 50.5, "LDA": 55.7, "HSE06": 39.5}], "agreement": {"margin": 2.0, "all methods": {"on_each_member's_sign": {"agree": 3, "disagree": 0}, "on_each_pair's_order": {"agree": 3, "disagree": 0}}, "r²SCAN against r²SCAN+rVV10": {"on_each_member's_sign": {"agree": 3, "disagree": 0}, "on_each_pair's_order": {"agree": 3, "disagree": 0}, "mean_difference": -2.27, "mean_absolute_difference_as_percent_of_the_mean_size": 3.3, "mean_absolute_difference_in_changes_between_members_as_percent_of_their_mean_size": 11.0}, "PBEsol against r²SCAN+rVV10": {"on_each_member's_sign": {"agree": 3, "disagree": 0}, "on_each_pair's_order": {"agree": 3, "disagree": 0}, "mean_difference": -4.1, "mean_absolute_difference_as_percent_of_the_mean_size": 6.0, "mean_absolute_difference_in_changes_between_members_as_percent_of_their_mean_size": 10.1}, "LDA against r²SCAN+rVV10": {"on_each_member's_sign": {"agree": 3, "disagree": 0}, "on_each_pair's_order": {"agree": 3, "disagree": 0}, "mean_difference": -1.97, "mean_absolute_difference_as_percent_of_the_mean_size": 5.5, "mean_absolute_difference_in_changes_between_members_as_percent_of_their_mean_size": 28.8}, "HSE06 against r²SCAN+rVV10": {"on_each_member's_sign": {"agree": 3, "disagree": 0}, "on_each_pair's_order": {"agree": 3, "disagree": 0}, "mean_difference": -9.47, "mean_absolute_difference_as_percent_of_the_mean_size": 13.7, "mean_absolute_difference_in_changes_between_members_as_percent_of_their_mean_size": 24.8}}}, {"quantity": "the barrier to uniform reversal across the cation planes, in meV per formula unit", "methods_and_checks": ["DFT, from structures that the learned potential PET-MAD proposed. Each semilocal functional has its own relaxations, and any other method is a single point on those of r²SCAN+rVV10. A barrier is its top over the starting state, so it leaves out the larger climb from any lower structure on the way. Barriers have no measured values. The nearest checks against measurements follow, for r²SCAN+rVV10. The steepest slope of a uniform reversal's energy against its polarisation, on the route where it's least, against the coercive fields along c of (111) HfO2 films with Ce, Y or Zr: 7.7 times as large on 5 values (mark 50%). This missed our marks. Films switch by nuclei and moving walls."], "members": [{"member": "n = 0 (Hf32O64)", "r²SCAN+rVV10": 167.7, "r²SCAN": 182.0, "PBEsol": 170.5, "LDA": 166.2, "HSE06": 200.1, "RPA@r²SCAN": 180.2}, {"member": "n = 1 (Hf29Sc2MoO64)", "r²SCAN+rVV10": 161.4, "r²SCAN": 174.9, "PBEsol": 162.8, "LDA": 158.5, "HSE06": 191.8}, {"member": "n = 2 (Hf26Sc4Mo2O64)", "r²SCAN+rVV10": 172.2, "r²SCAN": 187.0, "PBEsol": 171.3, "LDA": 162.2, "HSE06": 205.5}], "agreement": {"margin": 2.0, "all methods": {"on_each_member's_sign": {"agree": 3, "disagree": 0}, "on_each_pair's_order": {"agree": 2, "disagree": 1}}, "r²SCAN against r²SCAN+rVV10": {"on_each_member's_sign": {"agree": 3, "disagree": 0}, "on_each_pair's_order": {"agree": 3, "disagree": 0}, "mean_difference": 14.2, "mean_absolute_difference_as_percent_of_the_mean_size": 8.5, "mean_absolute_difference_in_changes_between_members_as_percent_of_their_mean_size": 12.0}, "PBEsol against r²SCAN+rVV10": {"on_each_member's_sign": {"agree": 3, "disagree": 0}, "on_each_pair's_order": {"agree": 2, "disagree": 0, "too_close_to_tell": 1}, "mean_difference": 1.1, "mean_absolute_difference_as_percent_of_the_mean_size": 1.0, "mean_absolute_difference_in_changes_between_members_as_percent_of_their_mean_size": 34.3}, "LDA against r²SCAN+rVV10": {"on_each_member's_sign": {"agree": 3, "disagree": 0}, "on_each_pair's_order": {"agree": 2, "disagree": 1}, "mean_difference": -4.8, "mean_absolute_difference_as_percent_of_the_mean_size": 2.9, "mean_absolute_difference_in_changes_between_members_as_percent_of_their_mean_size": 78.7}, "HSE06 against r²SCAN+rVV10": {"on_each_member's_sign": {"agree": 3, "disagree": 0}, "on_each_pair's_order": {"agree": 3, "disagree": 0}, "mean_difference": 32.0, "mean_absolute_difference_as_percent_of_the_mean_size": 19.2, "mean_absolute_difference_in_changes_between_members_as_percent_of_their_mean_size": 26.9}}}, {"quantity": "the barrier on the lowest free path found, in meV per formula unit", "methods_and_checks": ["DFT, from structures that the learned potential PET-MAD proposed. Each semilocal functional has its own relaxations, and any other method is a single point on those of r²SCAN+rVV10. A barrier is its top over the starting state, so it leaves out the larger climb from any lower structure on the way. On a free path the rows of atoms needn't reverse in step, so its barrier depends on the cell's size. The main method is r²SCAN+rVV10. The other methods have only the saddle that is highest in the main one. Barriers have no measured values. The nearest checks against measurements follow, for r²SCAN+rVV10. The steepest slope of a uniform reversal's energy against its polarisation, on the route where it's least, against the coercive fields along c of (111) HfO2 films with Ce, Y or Zr: 7.7 times as large on 5 values (mark 50%). This missed our marks. Films switch by nuclei and moving walls."], "members": [{"member": "n = 0 (Hf32O64)", "r²SCAN+rVV10": 60.9, "r²SCAN": 65.4, "PBEsol": 60.0, "LDA": 59.7}, {"member": "n = 1 (Hf29Sc2MoO64)", "r²SCAN+rVV10": 58.0, "PBEsol": 57.4, "LDA": 57.1}, {"member": "n = 2 (Hf26Sc4Mo2O64)", "note": "Its own record lists a doubt. On the free path HSE06 has only a point at the r²SCAN+rVV10 top, and is much lower there. Its own top may lie elsewhere on that path and be higher. The free path's top lies at 0.76 eV a cell in PET-MAD and 1.28 in r²SCAN+rVV10, where an atom has moved 0.39 Å from the path. So the search is a poor guide here, and it wasn't tested that this saddle still joins the two states.", "r²SCAN+rVV10": 40.1, "r²SCAN": 35.1, "PBEsol": 36.0, "LDA": 41.1}]}, {"quantity": "the polarisation that reverses by the tetragonal structure, in μC/cm²", "methods_and_checks": ["DFT, from structures that the learned potential PET-MAD proposed. Each semilocal functional has its own relaxations, and any other method is a single point on those of r²SCAN+rVV10. The nearest checks against measurements follow, for r²SCAN+rVV10. The polarisation by the tetragonal route, against spontaneous ones inferred from Y-doped HfO2 films: 12% off on 3 values (mark 20%). This met our marks. That polarisation, against √3 times the remanent one of (111) HfO2 films with Ce, Y or Zr: 2.1 times as large on 5 values (mark 20%); the changes are 46% off; 2 of 2 go the right way. This missed our marks. A remanent value counts only the part of a film that is polar and switches."], "members": [{"member": "n = 0 (Hf32O64)", "r²SCAN+rVV10": 53.9, "r²SCAN": 52.2, "PBEsol": 54.4, "LDA": 56.9}, {"member": "n = 1 (Hf29Sc2MoO64)", "r²SCAN+rVV10": 54.0, "r²SCAN": 51.6, "PBEsol": 54.2, "LDA": 57.0}, {"member": "n = 2 (Hf26Sc4Mo2O64)", "r²SCAN+rVV10": 50.6, "r²SCAN": 47.5, "PBEsol": 50.8, "LDA": 54.5}], "agreement": {"margin": 0.3, "all methods": {"on_each_member's_sign": {"agree": 3, "disagree": 0}, "on_each_pair's_order": {"agree": 2, "disagree": 0, "too_close_to_tell": 1}}, "r²SCAN against r²SCAN+rVV10": {"on_each_member's_sign": {"agree": 3, "disagree": 0}, "on_each_pair's_order": {"agree": 2, "disagree": 0, "too_close_to_tell": 1}, "mean_difference": -2.4, "mean_absolute_difference_as_percent_of_the_mean_size": 4.5, "mean_absolute_difference_in_changes_between_members_as_percent_of_their_mean_size": 41.2}, "PBEsol against r²SCAN+rVV10": {"on_each_member's_sign": {"agree": 3, "disagree": 0}, "on_each_pair's_order": {"agree": 2, "disagree": 0, "too_close_to_tell": 1}, "mean_difference": 0.3, "mean_absolute_difference_as_percent_of_the_mean_size": 0.6, "mean_absolute_difference_in_changes_between_members_as_percent_of_their_mean_size": 8.8}, "LDA against r²SCAN+rVV10": {"on_each_member's_sign": {"agree": 3, "disagree": 0}, "on_each_pair's_order": {"agree": 2, "disagree": 0, "too_close_to_tell": 1}, "mean_difference": 3.3, "mean_absolute_difference_as_percent_of_the_mean_size": 6.2, "mean_absolute_difference_in_changes_between_members_as_percent_of_their_mean_size": 26.5}}}, {"quantity": "the polarisation that reverses across the cation planes, in μC/cm²", "methods_and_checks": ["DFT, from structures that the learned potential PET-MAD proposed. Each semilocal functional has its own relaxations, and any other method is a single point on those of r²SCAN+rVV10. The nearest checks against measurements follow, for r²SCAN+rVV10. The polarisation by the tetragonal route, against spontaneous ones inferred from Y-doped HfO2 films: 12% off on 3 values (mark 20%). This met our marks. That polarisation, against √3 times the remanent one of (111) HfO2 films with Ce, Y or Zr: 2.1 times as large on 5 values (mark 20%); the changes are 46% off; 2 of 2 go the right way. This missed our marks. A remanent value counts only the part of a film that is polar and switches."], "members": [{"member": "n = 0 (Hf32O64)", "r²SCAN+rVV10": 68.2, "r²SCAN": 69.3, "PBEsol": 67.7, "LDA": 67.4}, {"member": "n = 1 (Hf29Sc2MoO64)", "r²SCAN+rVV10": 68.4, "r²SCAN": 70.1, "LDA": 67.7}, {"member": "n = 2 (Hf26Sc4Mo2O64)", "r²SCAN+rVV10": 71.6, "r²SCAN": 73.6, "PBEsol": 71.5, "LDA": 70.3}]}]}